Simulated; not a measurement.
{"formula": "Cs6Br2Cl3F", "space_group": "C2/m", "property": "spin–orbit splittings at the band edges", "method": {"name": "r²SCAN with spin–orbit coupling", "program": "dft", "known_error": "In our tests on 11 semiconductors with no atom heavier than tellurium, r²SCAN's split-off energies were typically 5% under the measured ones (in Carrier and Wei, arXiv:cond-mat/0403409), while its gaps are usually too narrow, and its spin splittings have had only one test against measurement (Sakano et al., arXiv:1205.3005)."}, "notes": ["The bands, and so the gap, were made self-consistent with spin–orbit coupling, with no atom moved.", "The crystal has an inversion, which with time reversal keeps every level twofold, so no band's spins are split.", "The remaining notes are on the crystal's structure and ground state.", "The gap of a halide in r²SCAN+rVV10 is typically 25 to 35% too narrow, by our tests."], "structure": {"cell": {"a": 21.094, "b": 4.855, "c": 9.777, "beta": 103.21}, "sites": [["Cs", "4i", 0.1517, 0, 0.5686], ["Cs", "4i", 0.1649, 0, 0.0964], ["Cs", "4i", 0.494, 0, 0.7198], ["Br", "4i", 0.3369, 0, 0.1671], ["Cl", "2a", 0, 0, 0], ["Cl", "4i", 0.3265, 0, 0.6567], ["F", "2c", 0, 0, 0.5]], "relaxed_in": "r²SCAN+rVV10", "starting_structure": "a calculated one from the Alexandria database"}, "values": {"r²SCAN_gap_without_the_coupling_eV": 5.19, "r²SCAN_gap_with_the_coupling_eV": 5.06, "valence_top_at": "Γ", "conduction_bottom_at": "Γ", "valence_spin_splitting_meV": 0, "valence_spin_splitting_coefficient_α_eV_Å": 0, "conduction_spin_splitting_meV": 0, "conduction_spin_splitting_coefficient_α_eV_Å": 0}, "ground_state": {"method": "r²SCAN+rVV10", "program": "dft", "energy_above_hull_meV_per_atom": 73, "magnetic_order": "none"}, "notes_on_the_results": {"notes": ["Without the coupling, neither edge is a threefold level that lies clear of the other bands, so no split-off energy is given."]}, "run_times": {"this_property": ["r²SCAN single point (12 atoms, 25 k-points): 16 s on 4 vCPUs (Intel Xeon).", "r²SCAN single point (12 atoms, 96 k-points): 12 s on 16 vCPUs (Intel Xeon).", "r²SCAN single point with band energies (12 atoms, 25 k-points, bands at 55 k-points): 12 s on 16 vCPUs (Intel Xeon).", "r²SCAN single point with band energies (12 atoms, 25 k-points, bands at 10 k-points): 20 s on 4 vCPUs (Intel Xeon).", "r²SCAN+SOC single point with band energies (12 atoms, 25 k-points, with a search for the band edges over many further k-points): 22 s on 16 vCPUs (Intel Xeon).", "Together these used 15 vCPU-minutes."]}}